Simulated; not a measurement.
{"formula": "NbVRh2", "space_group": "P4/mmm", "property": "electric field gradients and quadrupole couplings", "method": {"name": "r²SCAN", "program": "dft", "known_error": "In our tests on 74 crystals, none a known magnet or with a U, 83 quadrupole couplings lay typically 10% from the measured ones, but small ones can be far off, and in four salts with nearly degenerate d orbitals Fe's Mössbauer splittings were mostly 1.6 to 3 times too large."}, "notes": ["The gradients are for atoms at rest. Vzz is the tensor's principal value of largest size. A coupling is the size of eQVzz/h, for the isotope's tabulated quadrupole moment Q (Stone, IAEA, INDC(NDS)-0833, 2021).", "The remaining notes are on the crystal's structure and ground state.", "r²SCAN can give a metal moments that are too large, or that the real one lacks, and can choose the wrong order."], "caution": "Some of these results are doubtful; see the notes after them.", "values": {"sites": {"Nb": {"Vzz_1e21_V_per_m2": -1.46, "asymmetry": 0.17, "Vzz_axis": "along c", "isotope": "93Nb", "quadrupole_coupling_size_MHz": 11.3, "highest_NQR_line_MHz": 1.87}, "V": {"Vzz_1e21_V_per_m2": 0.72, "asymmetry": 0.3, "isotope": "51V", "quadrupole_coupling_size_MHz": 0.908, "highest_NQR_line_MHz": 0.193}, "Rh": {"Vzz_1e21_V_per_m2": 3.74, "asymmetry": 0.36}}}, "structure": {"cell": {"a": 3.973, "c": 3.733}, "sites": [["Nb", "1a", 0, 0, 0], ["V", "1c", 0.5, 0.5, 0], ["Rh", "2e", 0, 0.5, 0.5]], "relaxed_in": "r²SCAN", "starting_structure": "a calculated one from the Alexandria database"}, "ground_state": {"method": "r²SCAN", "program": "dft", "energy_above_hull_meV_per_atom": 23, "magnetic_order": "antiferromagnetic"}, "notes_on_the_results": {"notes": ["By Löwdin's projections, Nb's d orbitals hold 4.26 electrons, and dxy + dx²−y² − (dxz + dyz)/2 − dz² is +0.10, with z along the axis of Vzz. These counts move charge from anions to cations, so they compare only between sites with like neighbours, and to about 0.03 electron. A positive imbalance makes Vzz more positive, but uneven p orbitals, which aren't counted, often outweigh it.", "At V and Rh, a coarser mesh of k-points may change the gradient by up to a quarter, or by 0.04 × 10²¹ V/m² where it is small.", "The gradients are those of the magnetic state, whose order, uneven filling of the orbitals or slight distortion can give a site a gradient or an asymmetry that the structure's symmetry forbids. Where it makes a site's atoms differ, the largest is given. Vzz runs from +3.00 to +3.74 at Rh. An NQR line leaves out the hyperfine field of that order, which would split it.", "The remaining notes are on the crystal's structure and ground state.", "In its magnetic order, a distortion strains the crystal by up to 0.6%, which is averaged out in the structure that is given."]}, "run_times": {"this_property": ["r²SCAN single point with electric field gradients, 2 runs (8 atoms, spin-polarised): 36 s (1,584 k-points) and 91 s (3,388 k-points) on 16 vCPUs (Intel Xeon).", "r²SCAN single point (8 atoms, 800 k-points, spin-polarised): 14 s on 16 vCPUs (Intel Xeon).", "Together these used 38 vCPU-minutes."]}}